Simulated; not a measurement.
{"formula": "Hg2Nb2O7", "space_group": "Fd-3m", "property": "phonon spectrum", "method": {"name": "harmonic phonons by finite displacements in r²SCAN", "program": "Our DFT code for the forces and phonopy 4.13 for the interpolation, with our own scripts for the force constants and sums", "known_error": "In our tests of r²SCAN, 11 of 136 crystals with a measured structure had an imaginary mode, and in 7 crystals whose lowest mode was at 20i to 73i cm⁻¹, VASP's lay within 9 cm⁻¹ of it."}, "notes": ["The force constants are from frozen waves at 3 distinct wavevectors, on a superlattice that is at least 14 Å across.", "The LO–TO splitting is from Born charges and ε∞ found by perturbation theory in our DFT code with r²SCAN.", "The zone's boundary is listed only where a wave doubles the cell.", "The dispersion's lines are in the reciprocal axes of the conventional cell, and run from Γ up to the wave that doubles the primitive cell. A point with * is interpolated, which is least sure for the lowest branches, and can make a real mode imaginary. At ζ = 0 the longitudinal modes have their shift for that direction.", "A negative frequency is an imaginary one.", "The values leave out spin–orbit coupling."], "caution": "Some of these results are doubtful; see the notes after them.", "structure": {"origin_choice": 2, "cell": {"a": 10.483}, "sites": [["Hg", "16c", 0, 0, 0], ["Nb", "16d", 0.5, 0.5, 0.5], ["O", "8a", 0.125, 0.125, 0.125], ["O", "48f", 0.4351, 0.125, 0.125]], "relaxed_in": "r²SCAN", "starting_structure": "a calculated one from the Materials Project"}, "values": {"has_imaginary_modes": true, "most_imaginary_frequency_cm-1": -108, "most_imaginary_at": "Γ", "highest_frequency_cm-1": 884, "optical_frequencies_at_gamma_cm-1": [-108, -108, -108, -54, -54, -54, 59, 59, 59, 59, 59, 68, 68, 68, 84, 84, 84, 149, 153, 153, 184, 184, 184, 209, 209, 209, 234, 234, 234, 268, 268, 268, 277, 277, 277, 292, 292, 316, 337, 337, 337, 364, 385, 385, 385, 421, 421, 429, 429, 429, 487, 494, 494, 494, 529, 529, 529, 587, 587, 587, 872, 872, 872], "frequencies_at_zone_boundary_cm-1": {"L": [-76, -76, -52, 42, 42, 55, 60, 60, 65, 65, 66, 75, 75, 84, 84, 92, 92, 120, 120, 133, 155, 155, 168, 177, 177, 215, 215, 219, 241, 241, 253, 255, 255, 256, 258, 282, 282, 312, 320, 320, 331, 331, 337, 337, 380, 381, 381, 387, 387, 402, 415, 415, 456, 476, 476, 491, 527, 566, 566, 580, 580, 588, 745, 864, 873, 873], "X": [-76, -76, 48, 48, 52, 52, 53, 53, 53, 53, 72, 72, 74, 74, 115, 115, 147, 147, 150, 150, 165, 165, 172, 172, 201, 201, 212, 212, 240, 240, 244, 244, 270, 270, 270, 270, 304, 304, 316, 316, 325, 325, 350, 350, 355, 355, 383, 383, 415, 415, 419, 419, 447, 447, 477, 477, 563, 563, 565, 565, 588, 588, 813, 813, 875, 875]}, "dispersion_cm-1": {"(ζ, 0, 0)": {"ζ = 0": [-108, -108, -54, -54, -54, 0, 0, 0, 59, 59, 59, 59, 59, 63, 68, 68, 82, 84, 84, 149, 153, 153, 184, 184, 184, 209, 209, 209, 234, 234, 234, 248, 268, 268, 268, 277, 277, 277, 292, 292, 316, 337, 337, 364, 382, 385, 385, 421, 421, 429, 429, 429, 459, 487, 494, 494, 529, 529, 529, 587, 587, 587, 700, 872, 872, 872], "ζ = 1/2*": [-77, -77, 37, 37, 43, 57, 57, 58, 58, 67, 68, 68, 83, 83, 91, 107, 113, 113, 127, 135, 140, 140, 140, 140, 191, 213, 213, 213, 214, 244, 247, 261, 261, 273, 273, 284, 288, 288, 292, 317, 320, 333, 333, 360, 369, 382, 382, 386, 403, 422, 422, 444, 452, 476, 476, 489, 541, 544, 544, 581, 590, 590, 735, 863, 873, 873], "ζ = 1": [-76, -76, 48, 48, 52, 52, 53, 53, 53, 53, 72, 72, 74, 74, 115, 115, 147, 147, 150, 150, 165, 165, 172, 172, 201, 201, 212, 212, 240, 240, 244, 244, 270, 270, 270, 270, 304, 304, 316, 316, 325, 325, 350, 350, 355, 355, 383, 383, 415, 415, 419, 419, 447, 447, 477, 477, 563, 563, 565, 565, 588, 588, 813, 813, 875, 875]}, "(ζ, ζ, 0)": {"ζ = 0": [-108, -108, -54, -54, -54, 0, 0, 0, 59, 59, 59, 59, 59, 63, 68, 68, 82, 84, 84, 149, 153, 153, 184, 184, 184, 209, 209, 209, 234, 234, 234, 248, 268, 268, 268, 277, 277, 277, 292, 292, 316, 337, 337, 364, 382, 385, 385, 421, 421, 429, 429, 429, 459, 487, 494, 494, 529, 529, 529, 587, 587, 587, 700, 872, 872, 872], "ζ = 1/2*": [-66, 39, 41, 51, 52, 56, 58, 58, 66, 66, 69, 84, 94, 100, 106, 110, 118, 121, 132, 133, 136, 141, 155, 177, 180, 194, 199, 218, 235, 238, 242, 246, 255, 267, 274, 290, 290, 294, 305, 323, 325, 335, 338, 359, 366, 378, 381, 383, 387, 397, 434, 435, 445, 466, 480, 489, 536, 553, 564, 580, 585, 589, 751, 849, 874, 881], "ζ = 1": [-76, -76, 48, 48, 52, 52, 53, 53, 53, 53, 72, 72, 74, 74, 115, 115, 147, 147, 150, 150, 165, 165, 172, 172, 201, 201, 212, 212, 240, 240, 244, 244, 270, 270, 270, 270, 304, 304, 316, 316, 325, 325, 350, 350, 355, 355, 383, 383, 415, 415, 419, 419, 447, 447, 477, 477, 563, 563, 565, 565, 588, 588, 813, 813, 875, 875]}, "(ζ, ζ, ζ)": {"ζ = 0": [-108, -108, -54, -54, -54, 0, 0, 0, 59, 59, 59, 59, 59, 63, 68, 68, 82, 84, 84, 149, 153, 153, 184, 184, 184, 209, 209, 209, 234, 234, 234, 248, 268, 268, 268, 277, 277, 277, 292, 292, 316, 337, 337, 364, 382, 385, 385, 421, 421, 429, 429, 429, 459, 487, 494, 494, 529, 529, 529, 587, 587, 587, 700, 872, 872, 872], "ζ = 1/4*": [-85, -85, -53, 34, 34, 50, 50, 53, 58, 62, 62, 70, 70, 83, 83, 86, 113, 113, 117, 131, 135, 135, 142, 172, 172, 203, 203, 234, 242, 242, 250, 250, 256, 256, 265, 280, 280, 291, 309, 309, 323, 332, 332, 362, 370, 384, 384, 399, 399, 421, 430, 430, 456, 483, 483, 490, 528, 544, 544, 587, 587, 587, 722, 869, 872, 872], "ζ = 1/2": [-76, -76, -52, 42, 42, 55, 60, 60, 65, 65, 66, 75, 75, 84, 84, 92, 92, 120, 120, 133, 155, 155, 168, 177, 177, 215, 215, 219, 241, 241, 253, 255, 255, 256, 258, 282, 282, 312, 320, 320, 331, 331, 337, 337, 380, 381, 381, 387, 387, 402, 415, 415, 456, 476, 476, 491, 527, 566, 566, 580, 580, 588, 745, 864, 873, 873]}}, "density_of_states": {"bin_width_cm-1": 50, "percent_of_modes": [4, 16, 10, 7, 9, 9, 8, 9, 5, 5, 2, 7, 0, 0, 1, 1, 1, 4], "percent_imaginary": 2.5}, "mean_frequency_cm-1": null, "zero_point_energy_meV_per_atom": null, "vibrational_entropy_J_per_K_mol_atoms": null, "isochoric_heat_capacity_J_per_K_mol_atoms": null}, "ground_state": {"method": "r²SCAN", "program": "our DFT code", "energy_above_hull_meV_per_atom": 0, "magnetic_order": "none"}, "notes_on_the_results": {"notes": ["There are imaginary modes at 3 of the 3 wavevectors that were calculated. The lowest calculated mode is 108i cm⁻¹ at Γ. It has 53% of its kinetic energy on O and 43% on Nb. O moves furthest. So the crystal would distort at 0 K, unless zero-point motion prevents it. Heat can make such a structure stable, which harmonic phonons can't show.", "The optical frequencies at Γ are without the shift of the longitudinal modes, which takes none above the highest.", "The sums over the modes don't count as values, since they need every mode to be real. With every imaginary mode, which is 2.5% of all, taken as a real one of the same size, the sums over the zone give a mean frequency of 294 cm⁻¹, a zero-point energy of 54.7 meV per atom, and at 298 K an entropy of 26.6 and a heat capacity of 20.4 J/(K·mol of atoms). The lowest gap in the spectrum runs from 494 to 527 cm⁻¹.", "The remaining notes are on the crystal's structure and ground state.", "At its size, the gap in r²SCAN is typically 20 to 40% too narrow, by our tests, and can be under half the real one."]}, "run_times": {"this_property": ["Our DFT code, r²SCAN single point (22 atoms, 128 k-points): 15 s on 4 vCPUs (AMD EPYC).", "Our DFT code, r²SCAN single point, 19 runs: from 13 s (22 atoms, 128 k-points) to 54 s (44 atoms, 64 k-points) on 16 vCPUs (AMD EPYC), summing to 12 min.", "Our DFT code, r²SCAN DFPT permittivity and Born charges with their ground state (22 atoms, 4×4×4 k-mesh, further k-points of its own for the field's response): 25 s on 16 vCPUs (AMD EPYC).", "phonopy, phonon spectrum and thermal properties from given force constants (22 atoms): 3 s on 4 vCPUs (AMD EPYC).", "phonopy, phonon density of states from given force constants (22 atoms): 2 s on 4 vCPUs (AMD EPYC).", "phonopy, phonon dispersion from given force constants (22 atoms): 2 s on 4 vCPUs (AMD EPYC).", "Together these used 3.4 vCPU-hours."]}}